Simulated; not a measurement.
{"formula": "Ti4Ni3Zn2", "space_group": "C2/m", "property": "relaxed structure and formation energy", "method": {"name": "r²SCAN", "program": "dft", "known_error": "On magnetic metals in our tests, it missed measured formation enthalpies by 0.08 eV per atom and volumes by 2% on average. Its competing phases and elements may have used any of our builds. Put on one zero, their energies agreed within 0.13 meV per atom in nine of ten, but about one magnetic run in fifty ended in another state."}, "notes": ["A learned potential took the relaxation's first steps, and DFT finished it. No distortion of lower symmetry was looked for, except any that an order of spins or orbitals brings, so the crystal may be unstable against one.", "The hull is built from a list of measured and predicted phases of these elements, in the same method. Most of those were relaxed by a learned potential and then loosely by DFT, which in a few left the potential's cell as it was.", "In our tests the cohesive energies of 22 transition metals missed by 0.4 eV per atom on average, and a compound carries its elements' errors in proportion.", "The states at the Fermi level are averaged over about 0.1 eV.", "A label such as Ti1 counts that element's sites, in the structure's order.", "The formation energy is relative to ω-Ti (lower in r²SCAN than its usual form), ferromagnetic fcc Ni and hcp Zn.", "Our list of phases has no other structure of this formula, so none was compared.", "r²SCAN can give a metal moments that are too large, or that the real one lacks, and can choose the wrong order."], "values": {"formation_energy_eV_per_atom": -0.28, "energy_above_hull_meV_per_atom": 87, "cohesive_energy_eV_per_atom": 4.24, "band_gap_eV": 0.0, "states_at_fermi_level_per_eV_per_atom": 0.78, "unenhanced_sommerfeld_coefficient_mJ_per_K2_per_mol_of_atoms": 1.84, "density_g_per_cm3": 6.72, "volume_Å3_per_atom": 13.68, "magnetic_order": "ferromagnetic", "kind_of_order_is_decided_in_this_method": true, "net_moment_μB_per_formula_unit": 2.81, "dimensions_of_bonding": 3, "is_polar": false, "nearest_neighbours_Å": {"Ni–Ni": 2.47, "Ti–Ni": 2.48, "Ni–Zn": 2.49}, "neighbours": {"Ti1": "6 Ni (4 at 2.48 to 2.57 and 2 at 2.92 Å), 3 Zn (2 at 2.71 and 1 at 2.75 Å) and 3 Ti (1 at 2.71 and 2 at 2.76 Å)", "Ti2": "4 Ni (1 at 2.61, 1 at 2.71 and 2 at 2.78 Å), 4 Zn (1 at 2.68, 2 at 2.74 and 1 at 2.81 Å) and 4 Ti (2 at 2.73 and 2 at 2.76 Å) [cuboctahedron]", "Ni1": "8 Ti (2 at 2.57, 2 at 2.71 and 4 at 2.78 Å) and 4 Zn at 2.79 Å [cuboctahedron]", "Ni2": "3 Ni (1 at 2.47 and 2 at 2.84 Å), 6 Ti at 2.48 to 2.92 Å and 3 Zn (1 at 2.49 and 2 at 2.61 Å) [distorted cuboctahedron]", "Zn": "5 Ni (1 at 2.49, 2 at 2.61 and 2 at 2.79 Å) and 7 Ti at 2.68 to 2.81 Å"}, "shortest_distances_of_other_pairs_Å": {"Zn–Zn": 3.91}, "lowest_mixture_of_other_formulas": [{"formula": "Ti5Ni2Zn4", "space_group": "Pbam", "share_of_atoms": 0.407, "formation_energy_eV_per_atom": -0.33, "structure_is_from": "Alexandria"}, {"formula": "TiNi", "space_group": "Cmcm", "share_of_atoms": 0.37, "formation_energy_eV_per_atom": -0.4, "structure_is_from": "the Materials Project"}, {"formula": "TiNiZn", "space_group": "Cmcm", "share_of_atoms": 0.222, "formation_energy_eV_per_atom": -0.384, "structure_is_from": "Alexandria"}], "energy_above_that_mixture_meV_per_atom": 87}, "structure": {"cell": {"a": 8.639, "b": 3.996, "c": 7.76, "beta": 113.16}, "sites": [["Ti", "4i", 0.0349, 0, 0.3445], ["Ti", "4i", 0.3393, 0, 0.1165], ["Ni", "2a", 0, 0, 0], ["Ni", "4i", 0.3459, 0, 0.456], ["Zn", "4i", 0.3082, 0, 0.7584]], "relaxed_in": "r²SCAN", "before_relaxation": {"source": "a calculated one from the Alexandria database", "space_group": "C2/m", "cell": {"a": 8.756, "b": 3.996, "c": 7.872, "beta": 114.17}, "sites": [["Ti", "4i", 0.0308, 0, 0.342], ["Ti", "4i", 0.3358, 0, 0.1153], ["Ni", "2a", 0, 0, 0], ["Ni", "4i", 0.3459, 0, 0.457], ["Zn", "4i", 0.3118, 0, 0.7616]]}}, "run_times": {"relaxation_and_ground_state": ["The learned potential PET-OMat, first guess at the structure, which DFT may not use (9 atoms): 9 s on 4 vCPUs (Intel Xeon).", "r²SCAN single point, 2 runs (9 atoms): 18 s (400 k-points, light settings) and 24 s (81 k-points, spin-polarised) on 4 vCPUs (Intel Xeon).", "r²SCAN single point, 29 runs (spin-polarised): from 7 s (9 atoms, 400 k-points, light settings) to 97 s (18 atoms, 240 k-points, light settings) on 16 vCPUs, summing to 14 min.", "r²SCAN relaxation, 5 runs (spin-polarised): from 21 s (18 atoms, 160 k-points, 7 steps) to 1.8 min (36 atoms, 72 k-points, 5 steps) on 16 vCPUs, summing to 4.2 min.", "r²SCAN single point, 4 runs (18 atoms, spin-polarised, light settings): from 45 s (240 k-points) to 7.7 min (200 k-points) on 16 vCPUs, summing to 12 min.", "r²SCAN single point with band energies (9 atoms, 800 k-points, bands at 548 k-points, spin-polarised): 30 s on 16 vCPUs (AMD EPYC).", "Together these used 8.2 vCPU-hours."]}}